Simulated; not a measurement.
{"material": "amorphous Zr₅₄Hf₄₆ oxynitride with 42% N", "family": "amorphous high-κ oxides", "design": {"base": "Hf", "second": "Zr", "second_percent": 54, "third": null, "third_percent": 0, "fourth": null, "fourth_percent": 0, "nitrogen": 42}, "nominal_atomic_percent": {"Hf": 17.34, "N": 26.17, "O": 36.14, "Zr": 20.36}, "method": "The learned potential PET-MAD-S 1.6 cooled 6 melts of about 100 atoms (starting temperature 4400 to 4500 K) at 97 to 300 K/ps, with its pressure corrected to DFT's, to 45% of their starting temperature, and then to 300 K in a few ps. r²SCAN+rVV10 then relaxed each glass's atoms and volume at 0 K. Springs kept the hot anions from pairing. So fast a quench leaves more disorder than a real glass has, and the composition may really crystallise or unmix. VASP then calculated the cells in r²SCAN+rVV10 at one k-point, without spin. A cell counts as relaxed if no force is over 0.15 eV/Å. A learned potential proposes how the ions follow a strain or a field, and directions in which it slides are pinned. That can leave one cell's modulus a fifth too high. The moduli are Voigt's averages, an upper bound. Neighbours are counted within 1.32 times the cation's usual distance to its three nearest anions, and their means are over the cations. The mean bond length averages each kind of bond's median. The formation energy is from the elements' crystals and molecules, whose runs had their own cutoff and k-meshes, with no correction. The electrons' responses are plain r²SCAN's. The spectrum is of independent electrons on a finer mesh, with the empty bands raised by HSE06's shift. Tauc's line is fitted where α is 30,000 to 200,000 per cm, and no gap is given where it ends well below the cells' lowest transitions. The index is at 633 nm, from ε∞ in a finite field, with that spectrum's dispersion.", "check_against_measurements": {"summary": "Against measurements on dense films and bulk glasses of oxides and oxynitrides, this method's mean error, and its root-mean-square error in a change, were: density 1% low and 5% (45 cases); Young's modulus 18% low and 21% (29 cases); index 1% high and 3% (34 cases); dielectric constant κ 3% low and 37% (76 cases); Tauc gap 13% low and 23% (31 cases, and 1 with no value). Over amorphous materials of all sorts, they were 1% high and 2% for 50 bond lengths, and 1% high and 13% for 53 coordination numbers. No formation energy or thermal conductivity was compared.", "properties": {"density": {"bar": "met", "least_change_taken_as_resolved": "12%"}, "Young's modulus": {"bar": "missed, with an error in a change of 21% (23% among films), against a bar of 11% and 64% for predicting no change", "least_change_taken_as_resolved": "26%"}, "refractive index": {"bar": "missed, with an error in a change of 4.1% among films, against a bar of 3.5% and 19% for predicting no change", "least_change_taken_as_resolved": "7%"}, "dielectric constant κ": {"bar": "missed, with an error in a change of 37% (45% among films), against a bar of 15% and 90% for predicting no change", "least_change_taken_as_resolved": "57%"}, "Tauc gap": {"bar": "missed, with an error in a change of 23%, against a bar of 9% and 39% for predicting no change", "least_change_taken_as_resolved": "26%"}, "mean bond length": {"bar": "missed, with an error in a change of 2.7% among films, against a bar of 2% and 22% for predicting no change", "least_change_taken_as_resolved": "4%"}, "mean coordination number": {"bar": "missed, with an error in a change of 13% (15% among films), against a bar of 10% and 69% for predicting no change", "least_change_taken_as_resolved": "17%"}}}, "known_limit": "In the comparison with measurements, five of nine films with much La or Zr had a calculated κ of 1.6 to 1.8 times the measured one, though two of LaLuO₃ had a third too little. So a rise in κ that comes from adding either may not be real.", "density_g_per_cm3": {"mean": 7.535, "standard_error": 0.038, "cells": 6}, "youngs_modulus_gpa": {"mean": 149.836, "standard_error": 7.386, "cells": 6}, "refractive_index": {"mean": 2.501, "standard_error": 0.013, "cells": 4}, "static_dielectric_constant": {"mean": 27.28, "standard_error": 0.655, "cells": 4}, "tauc_gap_ev": {"mean": 3.195, "standard_error": 0.061, "cells": 4}, "mean_coordination": {"mean": 5.942, "standard_error": 0.037, "cells": 6}, "mean_bond_length_angstrom": {"mean": 2.143, "standard_error": 0.002, "cells": 6}, "formation_energy_ev_per_atom": {"mean": -2.791, "standard_error": 0.01, "cells": 6}, "reuss_lower_bound_on_youngs_modulus_gpa": 129.476, "neighbours": {"Hf": {"N": {"number": 2.709, "median_distance_angstrom": 2.132}, "O": {"number": 3.146, "median_distance_angstrom": 2.126}}, "N": {"Hf": {"number": 1.788, "median_distance_angstrom": 2.132}, "Zr": {"number": 2.083, "median_distance_angstrom": 2.172}}, "O": {"Hf": {"number": 1.5, "median_distance_angstrom": 2.126}, "Zr": {"number": 1.894, "median_distance_angstrom": 2.143}}, "Zr": {"N": {"number": 2.664, "median_distance_angstrom": 2.172}, "O": {"number": 3.352, "median_distance_angstrom": 2.143}}}, "spectrum": {"note": "Near and below the gap it includes the defect states that so fast a quench leaves.", "photon_energy_ev": [2.2, 2.7, 3.2, 3.7, 4.2, 4.7, 5.2, 5.7, 6.2], "epsilon_2": [0.0, 0.0, 0.041, 0.635, 2.046, 3.47, 4.813, 5.707, 6.168]}, "notes_on_the_results": {"remarks": ["1 of the 6 melts showed Bragg peaks at first, and ended amorphous only when cooled again, faster.", "HSE06's highest filled and lowest empty levels at Γ, which may be a defect's, lie 2.96, 3.38, 3.16, 3.33 eV apart in the cells. It puts the six levels on each side of the gap 0.82 eV further apart, on average, than r²SCAN does.", "Tauc's line is fitted to the cells' mean r²SCAN spectrum of independent electrons, raised by that much, where α is 30,000 to 200,000 cm⁻¹. α first reaches 10,000 cm⁻¹ at 3.40 eV and 100,000 cm⁻¹ at 4.00 eV.", "The cells' own indices are 2.512, 2.534, 2.485, 2.474, and those cells' mean density is 7.583 g/cm³."]}, "run_times": ["melt and quench on the learned potential PET-MAD-S 1.6 (with VASP's single points, to correct its pressure), 6 runs (98 to 101 atoms): 4,349 to 7,399 s each on 4 vCPUs (AMD EPYC, Intel Xeon).", "r²SCAN+rVV10 relaxation in VASP, 6 runs (98 to 101 atoms): 391 to 1,294 s each on 16 vCPUs (AMD EPYC, Intel Xeon).", "r²SCAN response to a field in VASP, 4 runs (98 to 101 atoms): 1,482 to 2,992 s each on 16 vCPUs (AMD EPYC, Intel Xeon).", "r²SCAN+rVV10 force constants in VASP, 4 runs (98 to 101 atoms): 663 to 1,148 s each on 16 vCPUs (AMD EPYC, Intel Xeon).", "r²SCAN+rVV10 elastic constants in VASP, 6 runs (98 to 101 atoms): 786 to 1,350 s each on 16 vCPUs (AMD EPYC, Intel Xeon).", "HSE06 levels in VASP, 4 runs (98 to 101 atoms): 282 to 394 s each on 16 vCPUs (AMD EPYC).", "r²SCAN optical spectrum in VASP, 4 runs (98 to 101 atoms): 513 to 799 s each on 16 vCPUs (AMD EPYC, Intel Xeon)."]}